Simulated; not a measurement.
{"formula": "Pb3(AsO4)2", "space_group": "R-3m", "property": "phonon spectrum", "method": {"name": "harmonic phonons by finite displacements in r²SCAN", "program": "Our DFT code for the forces and phonopy 4.13 for the interpolation, with our own scripts for the force constants and sums", "known_error": "In our tests of r²SCAN, 11 of 136 crystals with a measured structure had an imaginary mode, and in 7 crystals whose lowest mode was at 20i to 73i cm⁻¹, VASP's lay within 9 cm⁻¹ of it."}, "notes": ["The force constants are from frozen waves at 4 distinct wavevectors, on a superlattice that is at least 11 Å across.", "The LO–TO splitting is from Born charges and ε∞ found by perturbation theory in our DFT code with r²SCAN.", "The optical frequencies at Γ are without the shift of the longitudinal modes.", "The zone's boundary is listed only where a wave doubles the cell.", "The dispersion's lines are in the reciprocal axes of the conventional cell, and run from Γ up to the wave that doubles the primitive cell. A point with * is interpolated, which is least sure for the lowest branches, and can make a real mode imaginary. At ζ = 0 the longitudinal modes have their shift for that direction.", "A negative frequency is an imaginary one.", "Wavevectors q are in the reciprocal axes of the conventional cell.", "The vibrations are calculated without spin–orbit coupling, which can shift them with such heavy atoms.", "The remaining notes are on the crystal's structure and ground state.", "The gap in r²SCAN is typically 20 to 30% too narrow, by our tests.", "With spin–orbit coupling a gap in r²SCAN is usually too narrow, so it needn't be nearer the real one than the gap without."], "caution": "Some of these results are doubtful; see the notes after them.", "values": {"has_imaginary_modes": true, "most_imaginary_frequency_cm-1": -85, "most_imaginary_at": "q = (0, 0, 3/2)", "highest_frequency_cm-1": 891, "optical_frequencies_at_gamma_cm-1": [-83, -65, -65, -25, 16, 16, 19, 19, 67, 75, 109, 109, 109, 142, 142, 145, 145, 156, 299, 299, 301, 301, 335, 335, 360, 360, 361, 459, 775, 775, 777, 777, 784, 796, 829, 839], "highest_longitudinal_frequency_at_gamma_cm-1": 891, "frequencies_at_zone_boundary_cm-1": {"q = (0, 0, 3/2)": [-85, -52, -52, -43, -43, -19, -19, -14, 48, 48, 57, 80, 87, 87, 110, 133, 133, 144, 144, 175, 191, 276, 276, 328, 328, 329, 329, 361, 361, 441, 441, 770, 770, 782, 782, 809, 819, 824, 891], "q = (1/2, 0, 1/2)": [-73, -39, 16, 27, 35, 39, 62, 63, 65, 72, 80, 107, 108, 117, 122, 139, 142, 149, 156, 158, 184, 274, 277, 326, 335, 357, 367, 369, 373, 408, 420, 774, 777, 787, 788, 794, 815, 831, 855], "q = (0, 1/2, 1)": [-65, -30, -19, 20, 25, 41, 55, 57, 79, 87, 88, 91, 102, 114, 125, 135, 136, 154, 159, 165, 196, 297, 304, 307, 332, 335, 359, 364, 382, 390, 436, 772, 779, 782, 793, 813, 813, 841, 842]}, "dispersion_cm-1": {"(ζ, 0, 0)": {"ζ = 0": [-83, -65, -25, -14, 0, 0, 0, 16, 16, 19, 67, 75, 109, 109, 109, 121, 142, 142, 145, 156, 183, 299, 299, 301, 306, 335, 360, 360, 361, 395, 459, 775, 775, 777, 784, 796, 829, 840, 840], "ζ = 3/4*": [-76, -43, -20, -20, 25, 36, 39, 49, 51, 60, 80, 86, 97, 105, 116, 134, 135, 145, 147, 170, 189, 275, 299, 323, 328, 333, 347, 359, 362, 421, 440, 772, 780, 781, 787, 808, 810, 828, 869], "ζ = 1*": [-85, -57, -57, -35, -35, -17, -17, -17, 43, 43, 55, 74, 93, 93, 107, 135, 135, 145, 145, 171, 193, 279, 279, 322, 322, 333, 333, 361, 361, 429, 451, 771, 771, 782, 782, 805, 817, 827, 891], "ζ = 3/2": [-65, -30, -19, 20, 25, 41, 55, 57, 79, 87, 88, 91, 102, 114, 125, 135, 136, 154, 159, 165, 196, 297, 304, 307, 332, 335, 359, 364, 382, 390, 436, 772, 779, 782, 793, 813, 813, 841, 842]}, "(ζ, ζ, 0)": {"ζ = 0": [-83, -65, -25, -14, 0, 0, 0, 16, 16, 19, 67, 75, 109, 109, 109, 121, 142, 142, 145, 156, 183, 299, 299, 301, 306, 335, 360, 360, 361, 395, 459, 775, 775, 777, 784, 796, 829, 840, 840], "ζ = 1/3*": [-60, -6, 19, 27, 30, 48, 57, 70, 77, 79, 93, 94, 110, 117, 130, 136, 138, 150, 159, 176, 179, 275, 303, 317, 334, 336, 367, 376, 383, 394, 422, 773, 774, 788, 792, 803, 817, 836, 843], "ζ = 1/2": [-65, -30, -19, 20, 25, 41, 55, 57, 79, 87, 88, 91, 102, 114, 125, 135, 136, 154, 159, 165, 196, 297, 304, 307, 332, 335, 359, 364, 382, 390, 436, 772, 779, 782, 793, 813, 813, 841, 842]}, "(0, 0, ζ)": {"ζ = 0": [-83, -65, -65, -25, 0, 0, 0, 16, 16, 19, 19, 75, 95, 109, 109, 142, 142, 145, 145, 156, 198, 299, 299, 301, 301, 335, 335, 360, 360, 415, 459, 775, 775, 777, 777, 796, 811, 829, 891], "ζ = 3/4*": [-84, -60, -60, -29, -29, -20, -11, -11, 38, 38, 48, 72, 99, 99, 103, 137, 137, 146, 146, 166, 195, 283, 283, 317, 317, 334, 334, 361, 361, 423, 455, 772, 772, 781, 781, 801, 815, 828, 891], "ζ = 3/2": [-85, -52, -52, -43, -43, -19, -19, -14, 48, 48, 57, 80, 87, 87, 110, 133, 133, 144, 144, 175, 191, 276, 276, 328, 328, 329, 329, 361, 361, 441, 441, 770, 770, 782, 782, 809, 819, 824, 891]}}, "density_of_states": {"bin_width_cm-1": 50, "percent_of_modes": [11, 14, 15, 7, 0, 4, 9, 8, 4, 0, 0, 0, 0, 0, 0, 11, 8, 2], "percent_imaginary": 7.2}, "mean_frequency_cm-1": null, "zero_point_energy_meV_per_atom": null, "vibrational_entropy_J_per_K_mol_atoms": null, "isochoric_heat_capacity_J_per_K_mol_atoms": null}, "structure": {"cell": {"a": 5.658, "c": 20.4}, "sites": [["Pb", "3a", 0, 0, 0], ["Pb", "6c", 0, 0, 0.2069], ["As", "6c", 0, 0, 0.4044], ["O", "6c", 0, 0, 0.3219], ["O", "18h", 0.1703, 0.8297, 0.0989]], "relaxed_in": "r²SCAN", "starting_structure": "a calculated one from the Materials Cloud three-dimensional crystals database, as copied in the data set Massive Atomic Diversity"}, "ground_state": {"method": "r²SCAN", "program": "our DFT code", "energy_above_hull_meV_per_atom": 22, "magnetic_order": "none"}, "notes_on_the_results": {"notes": ["There are imaginary modes at 4 of the 4 wavevectors that were calculated. The lowest calculated mode is 85i cm⁻¹ at q = (0, 0, 3/2). It has 100% of its kinetic energy on O, and moves the atoms mostly perpendicular to c. O moves furthest. So the crystal would distort at 0 K, unless zero-point motion prevents it. Heat can make such a structure stable, which harmonic phonons can't show.", "The sums over the modes don't count as values, since they need every mode to be real. With every imaginary mode, which is 7.2% of all, taken as a real one of the same size, the sums over the zone give a mean frequency of 303 cm⁻¹, a zero-point energy of 56.3 meV per atom, and at 298 K an entropy of 32.2 and a heat capacity of 19.9 J/(K·mol of atoms). The lowest gap in the spectrum runs from 198 to 274 cm⁻¹.", "The remaining notes are on the crystal's structure and ground state.", "The crystal lies 22 meV per atom above another structure of this formula, a measured one (COD 8103732) in space group P2_1/c."]}, "run_times": {"this_property": ["Our DFT code, r²SCAN single point, 13 runs (13 atoms, 4×4×4 k-mesh): 9 to 19 s each on 4 vCPUs, summing to 3.6 min.", "Our DFT code, r²SCAN single point, 32 runs (26 atoms, 32 k-points): 7 to 13 s each on 16 vCPUs, summing to 5.6 min.", "Our DFT code, r²SCAN DFPT permittivity and Born charges with their ground state (13 atoms, 4×4×4 k-mesh, further k-points of its own for the field's response): 87 s on 4 vCPUs (AMD EPYC 7R43).", "phonopy, phonon spectrum and thermal properties from given force constants (13 atoms): 4 s on 4 vCPUs (AMD EPYC).", "phonopy, phonon density of states from given force constants (13 atoms): 2 s on 4 vCPUs (AMD EPYC).", "phonopy, phonon dispersion from given force constants (13 atoms): 1 s on 4 vCPUs (AMD EPYC).", "Together these used 1.8 vCPU-hours."]}}